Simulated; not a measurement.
{"formula": "Ni2GaTe3", "space_group": "P-3m1", "property": "plasma frequency and Fermi velocity", "method": {"name": "r²SCAN+rVV10", "program": "The DFT code and BoltzTraP2 26.3.1", "known_error": "In our tests on 28 metals, its plasma frequencies missed the measured ones by 13% in the median and were mostly too high, most of all in the magnets Fe and FeSn, at 1.7 and 2.6 times the measured."}, "notes": ["BoltzTraP2 interpolated the bands from 677 irreducible k-points. The sums over the Fermi surface are at 300 K, without spin–orbit coupling. The plasma frequency is Drude's, unscreened. All electrons are taken to have one mean free path λ, which isn't calculated. Correlations that make electrons heavier are left out."], "values": {"plasma_frequency_eV": 3.27, "rms_fermi_velocity_1e5_m_per_s": 5.14, "resistivity_times_mean_free_path_1e-16_ohm_m2": 25.4, "lowest_plasma_frequency_eV": 2.56, "highest_plasma_frequency_eV": 3.58, "resistivity_times_mean_free_path_along_best_axis_1e-16_ohm_m2": 21.6, "resistivity_times_mean_free_path_along_worst_axis_1e-16_ohm_m2": 39.2}, "structure": {"cell": {"a": 7.553, "c": 5.236}, "sites": [["Ni", "1a", 0, 0, 0], ["Ni", "3e", 0.5, 0, 0], ["Ga", "2d", "1/3", "2/3", 0.2453], ["Te", "6i", 0.1711, 0.8289, 0.7555]], "relaxed_in": "r²SCAN+rVV10", "starting_structure": "a calculated one from the Alexandria database"}, "ground_state": {"method": "r²SCAN+rVV10", "program": "dft", "energy_above_hull_meV_per_atom": 95, "magnetic_order": "none"}, "notes_on_the_results": {"notes": ["The plasma frequency is 3.58 eV in the ab plane and 2.56 along c, with a root mean square of 3.27. On their own k-mesh, these sums have 0.33 states per eV and atom at the Fermi level.", "The resistivity times λ is 21.6 × 10⁻¹⁶ Ω m² in the ab plane and 39.2 along c, with a harmonic mean of 25.4."]}, "run_times": {"this_property": ["r²SCAN+rVV10 single point with band energies, 7 runs (12 atoms, 243 k-points): from 17 s (bands at 108 k-points) to 71 s (bands at 677 k-points) on 16 vCPUs (Intel Xeon), summing to 4.7 min.", "BoltzTraP2, band interpolation and Boltzmann transport, 4 runs (12 atoms, 6 bands): from 3 s (37 irreducible k-points) to 6 s (677 irreducible k-points) on 4 vCPUs (AMD EPYC), summing to 15 s.", "Together these used 75 vCPU-minutes."]}}